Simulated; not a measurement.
{"material": "Ba on InAlAs₂(110)", "family": "semiconductors under one contact", "design": {"semiconductor": "InAlAs2", "face": "(110)", "contact": "Ba"}, "name": "Ba on InAlAs₂(110)", "semiconductor": "InAlAs2", "semiconductor_face": "(110)", "contact": "Ba", "contact_structure": "bcc", "contact_space_group": "Im-3m", "spin": "none, so any magnetic order is left out", "terminating_element": null, "segregated_element": null, "method": "Periodic cells of alternating semiconductor and contact, each with two interfaces and its own orientation of the contact, which takes the strain. The learned potential PET-MAD chose each cell's endings and arrangement. Our DFT code then relaxed all but the semiconductor's middle in r²SCAN (PAW, 480 eV). A barrier joins r²SCAN's Fermi level to the bulk's HSE06 band edges through the electrostatic potential in that middle, with spin–orbit coupling in the valence edge. It and the interface energy are means of the cell's two interfaces. The interface energy is against the bulk semiconductor and the strained contact, whose strain energy is the learned potential's, at the chemical potentials given, which are in the middle of any range that is left free, and against the pure element for any added atoms. That with no reservoir has each cell at the potentials that favour it least, of those that the two crystals allow with the difference between the two mixed elements held as given. A relaxation has settled once its forces are under 0.12 eV/Å and the next step promises under 0.03 eV, or once they are under 0.35 eV/Å and two steps have gained under 0.03 eV.", "check_against_measurements": {"summary": "The calculated electron barriers were compared with 84 published values, for cleanly laid metals and a few silicides on 16 semiconductors, and their difference between two semiconductors under one contact was 0.42 eV off (root mean square), or 0.38 eV without two partly finished cases. Diamond, SiC, GaN and ZnO were then set aside, as their barriers had been 0.6 to 1.2 eV off in separate checks of changing the contact, and on the other eleven it was 0.30 eV off, against 0.58 eV for predicting none, with barriers that were 0.16 eV too low on average, and nearly 0.4 eV on ZnS, ZnTe and CdTe. The difference between two contacts on one III–V crystal was worse than predicting none, and so was that between two nitrides or other such compounds on Si or Ge. On Ge, counting a later comparison, six of the seven contacts that were calculated under 0.35 eV measure 0.49 to 0.60. The ordered alloys, InAs, GaSb, AlSb, AlP, BP, BAs, BeTe, CdSe, the polar faces of CdS, compound contacts on any of these but Si and Ge, hole barriers, interface energies and the effect of changing the face are unchecked.", "properties": {"electron barrier": {"bar": "missed, with an error in a change of 0.42 eV, against a bar of 0.40 and 1.50 for predicting no change, once two partly finished cases are counted", "least_change_taken_as_resolved": "0.45 eV"}}, "failed": {"a barrier's change between two contacts on one III–V crystal": "an error in a change of 0.22 eV, against a bar of 0.40 and 0.17 for predicting no change", "a barrier's change between two nitrides or other such compounds on Si or Ge": "an error in a change of 0.36 eV, against a bar of 0.40 and 0.26 for predicting no change"}}, "notes": ["arsenic's chemical potential is against its layers as r²SCAN relaxed them, which lie much further apart than in grey arsenic", "every interface is clean and at 0 K; the search lets the outer 3 to 4 Å of each crystal mix, which for a reactive metal can take up most or all of the contact, as that may be only 11 Å thick", "the search is short and can miss the lowest arrangement, and the barriers have no image lowering or band bending", "the k-mesh is shifted to leave out the zone's centre, so states at a band's very edge aren't sampled; a negative barrier means that the Fermi level lies in the band, and its size is rough", "VASP supplied the band edges' small steps from the k-mesh to the true extrema, and the spin–orbit shift", "the two mixed elements' chemical potentials differ as the energies of formation of InAs and AlAs do, or as nearly as the contact allows", "InAlAs₂ is an ordered crystal, which stands for the alloy with equal parts"], "caution": "Some of these results are doubtful; see the notes after them.", "electron_barrier_eV": 0.26, "hole_barrier_eV": 1.1, "hse06_band_gap_eV": 1.36, "interface_energy_J_per_m2": -1.93, "interface_energy_with_no_reservoir_J_per_m2": -1.81, "values_are": "means over the cells", "cells_without_a_result": 0, "barrier_standard_error_eV": 0.14, "barrier_standard_error_is": "from the 0.14 eV by which such a contact's cells usually scatter", "chemical_potentials_against_the_elements_eV": {"In": -0.37, "Al": -0.85, "As": -0.37, "Ba": 0.0}, "cells": [{"contact_face": "(110)", "contact_strains_percent": [0.9, 0.5], "area_angstrom2": 73.6, "formula": "Al18As39Ba23In18", "electron_barrier_eV": 0.26, "hole_barrier_eV": 1.1, "interface_energy_J_per_m2": -1.93, "rough_electron_barriers_at_the_semiconductors_upper_and_lower_faces_from_the_field_in_its_middle_eV": [0.34, 0.19], "depth_of_the_deepest_atom_whose_bonding_differs_from_the_bulks_angstrom": 6.2, "k_mesh": [4, 4, 1], "largest_force_eV_per_angstrom": 0.095, "relaxation_settled": true, "thickest_mixed_layer_angstrom": 6.8, "contact_atoms": 23, "contact_atoms_over_3.6_angstrom_from_the_semiconductors": 4, "structure_from_the_learned_potential": {"lattice_angstrom": [[4.156, 5.901, 0.0], [-8.311, 5.901, 0.0], [-2.494, -0.615, 43.588]], "species": ["As", "As", "Ba", "Ba", "Ba", "Ba", "As", "As", "In", "In", "As", "Al", "Ba", "In", "Ba", "As", "As", "Al", "Al", "As", "Al", "As", "As", "As", "In", "In", "In", "Al", "As", "Al", "As", "Al", "As", "As", "As", "As", "In", "In", "In", "Al", "As", "Al", "As", "Al", "As", "As", "As", "As", "In", "In", "In", "Al", "As", "Al", "As", "Al", "As", "As", "As", "As", "In", "In", "In", "Al", "As", "Al", "Al", "As", "As", "Ba", "In", "As", "As", "Al", "Ba", "In", "As", "As", "Ba", "Ba", "Ba", "In", "Al", "As", "As", "As", "Ba", "Ba", "Ba", "Ba", "Ba", "Ba", "Ba", "Ba", "Ba", "Ba", "Ba", "Ba"], "cartesian_positions_angstrom": [[-0.84, 1.19, -15.451], [-4.581, 8.769, -15.085], [-6.201, 6.366, -13.766], [-2.095, 3.373, -13.257], [-2.009, 7.875, -13.359], [2.434, 5.081, -12.817], [-3.81, 5.761, -11.736], [0.406, 7.279, -11.298], [0.528, 2.142, -11.302], [-1.553, 5.72, -10.259], [-4.03, 11.371, -9.911], [-1.673, 1.359, -9.91], [-4.576, 8.247, -9.773], [0.162, 3.76, -9.048], [-4.322, 3.728, -9.065], [-2.094, 7.374, -7.529], [-2.144, 1.413, -7.422], [-8.31, 5.927, -7.358], [-0.033, 5.832, -7.279], [-6.241, 7.316, -7.333], [-4.142, 6.491, -6.572], [-4.156, 4.554, -5.194], [-4.156, 10.455, -5.194], [0.0, 4.554, -5.194], [-2.078, 8.852, -5.194], [2.078, 2.951, -5.194], [-2.078, 2.951, -5.194], [-4.156, 5.901, -3.117], [-2.078, 7.249, -3.117], [4.156, 5.901, -3.117], [-6.233, 7.249, -3.117], [0.0, 5.901, -3.117], [2.078, 7.249, -3.117], [-4.156, 4.554, -1.039], [-4.156, 10.455, -1.039], [0.0, 4.554, -1.039], [-2.078, 8.852, -1.039], [2.078, 2.951, -1.039], [-2.078, 2.951, -1.039], [-4.156, 5.901, 1.039], [-2.078, 7.249, 1.039], [4.156, 5.901, 1.039], [-6.233, 7.249, 1.039], [0.0, 5.901, 1.039], [2.078, 7.249, 1.039], [-4.156, 4.554, 3.117], [-4.156, 10.455, 3.117], [0.0, 4.554, 3.117], [-2.078, 8.852, 3.117], [-6.233, 8.852, 3.117], [-2.078, 2.951, 3.117], [-4.156, 5.901, 5.194], [-2.078, 7.249, 5.194], [4.156, 5.901, 5.194], [-6.233, 7.249, 5.194], [0.0, 5.901, 5.194], [2.078, 7.249, 5.194], [-4.277, 10.276, 7.207], [-0.099, 4.71, 7.353], [-4.239, 4.604, 7.356], [-2.143, 3.037, 7.228], [1.764, 2.876, 7.289], [-2.09, 8.808, 7.31], [0.105, 0.716, 8.148], [2.172, 7.293, 9.317], [-0.093, 5.958, 9.487], [-4.039, 5.822, 9.536], [-6.211, 7.159, 9.67], [-2.132, 7.422, 9.577], [-4.735, 10.071, 10.654], [-0.044, 2.392, 10.964], [0.206, 4.822, 11.665], [-4.214, 4.974, 11.899], [-5.86, 6.774, 12.246], [0.958, 7.904, 12.322], [-2.441, 7.284, 12.375], [-0.002, 0.572, 12.91], [-4.643, 8.299, 13.629], [1.78, 4.66, 14.754], [-2.356, 10.277, 14.745], [-2.319, 5.26, 14.989], [-0.696, 2.092, 15.126], [0.444, 7.618, 15.928], [0.09, 0.249, 16.972], [-4.29, 3.81, 17.137], [0.004, 5.627, 17.413], [-1.443, 2.864, 18.47], [-1.646, 7.642, 19.058], [-5.77, 5.954, 18.918], [2.552, 4.555, 19.033], [-3.656, 4.392, 22.718], [-3.758, 8.874, 22.714], [0.374, 1.484, 22.691], [0.421, 5.884, 22.551], [-5.884, 5.97, 26.363], [2.301, 4.316, 26.297], [-1.547, 2.913, 26.815], [-1.56, 7.315, 26.28]]}, "structure_relaxed_in_r2scan": {"lattice_angstrom": [[4.156, 5.901, 0.0], [-8.311, 5.901, 0.0], [-2.517, -0.826, 43.665]], "species": ["As", "As", "Ba", "Ba", "Ba", "Ba", "As", "As", "In", "In", "As", "Al", "Ba", "In", "Ba", "As", "As", "Al", "Al", "As", "Al", "As", "As", "As", "In", "In", "In", "Al", "As", "Al", "As", "Al", "As", "As", "As", "As", "In", "In", "In", "Al", "As", "Al", "As", "Al", "As", "As", "As", "As", "In", "In", "In", "Al", "As", "Al", "As", "Al", "As", "As", "As", "As", "In", "In", "In", "Al", "As", "Al", "Al", "As", "As", "Ba", "In", "As", "As", "Al", "Ba", "In", "As", "As", "Ba", "Ba", "Ba", "In", "Al", "As", "As", "As", "Ba", "Ba", "Ba", "Ba", "Ba", "Ba", "Ba", "Ba", "Ba", "Ba", "Ba", "Ba"], "cartesian_positions_angstrom": [[-0.836, 1.324, -15.416], [-4.532, 8.885, -15.069], [-6.137, 6.405, -13.858], [-1.924, 3.474, -13.124], [-1.918, 7.899, -13.416], [2.472, 5.193, -12.88], [-3.762, 5.862, -11.773], [0.46, 7.388, -11.283], [0.594, 2.025, -11.268], [-1.49, 5.805, -10.318], [-4.025, 11.367, -9.808], [-1.65, 1.373, -9.907], [-4.516, 8.243, -9.745], [0.288, 3.809, -9.128], [-4.236, 3.872, -8.94], [-1.994, 7.175, -7.744], [-2.088, 1.405, -7.4], [-8.256, 5.951, -7.316], [0.069, 5.791, -7.297], [-6.187, 7.317, -7.304], [-3.996, 6.713, -6.346], [-4.156, 4.554, -5.194], [-4.156, 10.455, -5.194], [0.0, 4.554, -5.194], [-2.078, 8.852, -5.194], [2.078, 2.951, -5.194], [-2.078, 2.951, -5.194], [-4.156, 5.901, -3.117], [-2.078, 7.249, -3.117], [4.156, 5.901, -3.117], [-6.233, 7.249, -3.117], [0.0, 5.901, -3.117], [2.078, 7.249, -3.117], [-4.156, 4.554, -1.039], [-4.156, 10.455, -1.039], [0.0, 4.554, -1.039], [-2.078, 8.852, -1.039], [2.078, 2.951, -1.039], [-2.078, 2.951, -1.039], [-4.156, 5.901, 1.039], [-2.078, 7.249, 1.039], [4.156, 5.901, 1.039], [-6.233, 7.249, 1.039], [0.0, 5.901, 1.039], [2.078, 7.249, 1.039], [-4.156, 4.554, 3.117], [-4.156, 10.455, 3.117], [0.0, 4.554, 3.117], [-2.078, 8.852, 3.117], [-6.233, 8.852, 3.117], [-2.078, 2.951, 3.117], [-4.156, 5.901, 5.194], [-2.078, 7.249, 5.194], [4.156, 5.901, 5.194], [-6.233, 7.249, 5.194], [0.0, 5.901, 5.194], [2.078, 7.249, 5.194], [-4.383, 10.239, 7.171], [-0.13, 4.71, 7.342], [-4.286, 4.614, 7.349], [-2.191, 3.041, 7.248], [1.611, 2.751, 7.327], [-2.162, 8.835, 7.309], [0.016, 0.679, 8.138], [2.096, 7.298, 9.32], [-0.133, 5.93, 9.485], [-4.093, 5.81, 9.557], [-6.256, 7.126, 9.724], [-2.169, 7.386, 9.55], [-4.785, 10.028, 10.629], [-0.094, 2.36, 10.973], [0.164, 4.793, 11.657], [-4.208, 4.964, 11.918], [-5.875, 6.759, 12.246], [0.942, 7.86, 12.356], [-2.454, 7.258, 12.332], [-0.019, 0.556, 12.917], [-4.64, 8.277, 13.616], [1.759, 4.574, 14.776], [-2.354, 10.228, 14.714], [-2.292, 5.267, 14.975], [-0.769, 1.985, 15.151], [0.413, 7.605, 15.924], [0.088, 0.204, 16.942], [-4.295, 3.797, 17.108], [-0.0, 5.626, 17.389], [-1.421, 2.887, 18.471], [-1.516, 7.647, 19.167], [-5.766, 5.981, 18.866], [2.534, 4.628, 19.117], [-3.61, 4.382, 22.797], [-3.751, 8.872, 22.803], [0.357, 1.56, 22.686], [0.456, 5.921, 22.751], [-5.908, 5.955, 26.435], [2.215, 4.271, 26.353], [-1.571, 2.862, 26.932], [-1.569, 7.268, 26.409]]}}], "notes_on_the_results": {"notes": ["in cell 1 the two interfaces together are rich in the semiconductor's anions, as the search could choose among a face's endings and add atoms; a real contact with fewer to draw on could have another barrier", "in its cell the two crystals have mixed, so the interface isn't abrupt: the barrier there is that of the mixed layer found, and not of the contact's own crystal and face, and the interface energy includes the heat of that reaction, as far as this thin cell and short search let it go", "the search could add or remove atoms at the chemical potentials given, as if from a reservoir, and the interface energy includes what that gained; had the two crystals been their only source, with pure elements left over or the alloy's proportions shifted, the same cells would give −1.81 J/m², or less if those elements reacted in turn"]}, "run_times": ["structure search with the learned potential PET-MAD (98 atoms): 326 s on 16 vCPUs (Intel Xeon).", "r²SCAN relaxation in our DFT code (98 atoms): 155 s on 16 vCPUs (AMD EPYC).", "r²SCAN single point in our DFT code (98 atoms): 652 s on 16 vCPUs (AMD EPYC)."]}